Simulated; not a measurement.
{"formula": "ZrTi2Fe4As4", "space_group": "Pm", "property": "electric field gradients and quadrupole couplings", "method": {"name": "r²SCAN", "program": "dft", "known_error": "In our tests on 74 crystals, none a known magnet or with a U, 83 quadrupole couplings lay typically 10% from the measured ones, but small ones can be far off, and in four salts with nearly degenerate d orbitals Fe's Mössbauer splittings were mostly 1.6 to 3 times too large."}, "notes": ["The gradients are for atoms at rest. Vzz is the tensor's principal value of largest size. A coupling is the size of eQVzz/h, for the isotope's tabulated quadrupole moment Q (Stone, IAEA, INDC(NDS)-0833, 2021). A site's number counts its element's sites in the structure's order.", "The gradients are those of the magnetic state, whose order, uneven filling of the orbitals or slight distortion can give a site a gradient or an asymmetry that the structure's symmetry forbids. Where it makes a site's atoms differ, the largest is given. An NQR line leaves out the hyperfine field of that order, which would split it.", "The remaining notes are on the crystal's structure and ground state.", "r²SCAN puts the magnetic metals Cr, Fe and Co too low in energy beside many of their compounds, so one that has been made can seem unstable, most of all where that element is among its competing phases.", "r²SCAN can give a metal moments that are too large, or that the real one lacks, and can choose the wrong order."], "caution": "Some of these results are doubtful; see the notes after them.", "structure": {"cell": {"a": 6.356, "b": 3.627, "c": 7.518, "beta": 90.51}, "sites": [["Zr", "1a", 0, 0, 0], ["Ti", "1b", 0.1037, 0.5, 0.3475], ["Ti", "1b", 0.5935, 0.5, 0.497], ["Fe", "1a", 0.4148, 0, 0.2296], ["Fe", "1a", 0.9223, 0, 0.6243], ["Fe", "1b", 0.16, 0.5, 0.727], ["Fe", "1b", 0.6773, 0.5, 0.1223], ["As", "1a", 0.308, 0, 0.5488], ["As", "1a", 0.8006, 0, 0.32], ["As", "1b", 0.314, 0.5, 0.0294], ["As", "1b", 0.7636, 0.5, 0.8029]], "relaxed_in": "r²SCAN", "starting_structure": "a calculated one from the Open Quantum Materials Database"}, "values": {"sites": {"Zr": {"Vzz_1e21_V_per_m2": -3.9, "asymmetry": 0.87, "isotope": "91Zr", "quadrupole_coupling_size_MHz": 16.6, "highest_NQR_line_MHz": 4.48}, "Ti1": {"Vzz_1e21_V_per_m2": -2.1, "asymmetry": 0.46, "isotope": "49Ti", "quadrupole_coupling_size_MHz": 12.5, "highest_NQR_line_MHz": 2.63}, "Ti2": {"Vzz_1e21_V_per_m2": -2.11, "asymmetry": 0.19, "isotope": "49Ti", "quadrupole_coupling_size_MHz": 12.6, "highest_NQR_line_MHz": 2.69}, "Fe1": {"Vzz_1e21_V_per_m2": -1.77, "asymmetry": 0.43}, "Fe2": {"Vzz_1e21_V_per_m2": -3.01, "asymmetry": 0.82}, "Fe3": {"Vzz_1e21_V_per_m2": -2.07, "asymmetry": 0.2}, "Fe4": {"Vzz_1e21_V_per_m2": -2.58, "asymmetry": 0.56}, "As1": {"Vzz_1e21_V_per_m2": 5.56, "asymmetry": 0.4, "Vzz_axis": "towards a neighbouring Fe", "isotope": "75As", "quadrupole_coupling_size_MHz": 41.8, "highest_NQR_line_MHz": 21.4}, "As2": {"Vzz_1e21_V_per_m2": 4.27, "asymmetry": 0.28, "Vzz_axis": "at 38° to its shortest bond (to Fe)", "isotope": "75As", "quadrupole_coupling_size_MHz": 32.1, "highest_NQR_line_MHz": 16.3}, "As3": {"Vzz_1e21_V_per_m2": 3.98, "asymmetry": 0.15, "Vzz_axis": "at 74° to its shortest bond (to Fe)", "isotope": "75As", "quadrupole_coupling_size_MHz": 29.9, "highest_NQR_line_MHz": 15.0}, "As4": {"Vzz_1e21_V_per_m2": 10.8, "asymmetry": 0.82, "Vzz_axis": "at 48° to its shortest bond (to Fe)", "isotope": "75As", "quadrupole_coupling_size_MHz": 81.2, "highest_NQR_line_MHz": 44.9}}}, "ground_state": {"method": "r²SCAN", "program": "dft", "energy_above_hull_meV_per_atom": 65, "magnetic_order": "antiferromagnetic"}, "notes_on_the_results": {"notes": ["By Löwdin's projections, As1's p orbital along the axis of Vzz holds 1.32 electrons, and the two across it 1.36 each on average; As2's p orbital along the axis of Vzz holds 1.34 electrons, and the two across it 1.36 each on average; As4's p orbital along the axis of Vzz holds 1.23 electrons, and the two across it 1.33 each on average. These counts move charge from anions to cations, so they compare only between sites with like neighbours, and to about 0.03 electron. In our tests an imbalance of under 0.2 electron followed the gradient poorly.", "At Zr, Ti1, Ti2, Fe1, Fe2, Fe3 and Fe4, a coarser mesh of k-points may change the gradient by up to a quarter, or by 0.04 × 10²¹ V/m² where it is small.", "Where the asymmetry is near 1, Vzz's sign and axis say little."]}, "run_times": {"this_property": ["r²SCAN single point with electric field gradients, 2 runs (22 atoms, spin-polarised): 2.6 min (256 k-points) and 3.0 min (504 k-points) on 16 vCPUs (AMD EPYC).", "r²SCAN single point (22 atoms, 256 k-points, spin-polarised): 2.5 min on 16 vCPUs (AMD EPYC).", "Together these used 2.2 vCPU-hours."]}}